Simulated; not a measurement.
{"formula": "CuFeS2", "space_group": "I-42d", "property": "relaxed structure and ground state", "method": {"name": "r²SCAN0", "program": "dft", "in_general": "The crystal is relaxed with density functional theory in a plane-wave PAW code, using r²SCAN0, a hybrid of r²SCAN with a quarter of exact exchange, with spin. DFT starts from a learned potential's guess (PET-MAD or PET-OMat) where that lies near the starting structure, and from the starting structure too where the guess goes far. A few collinear magnetic orders are tried wherever a moment survives, and the relaxation keeps the starting symmetry unless such an order lowers it. All this is at 0 K, for perfectly ordered crystals, without zero-point energy, spin–orbit coupling, a Hubbard U or long-range dispersion forces. Here r²SCAN relaxes each crystal first and searches its magnetic orders. r²SCAN0 then relaxes it again on a coarser k-mesh, and its energy is corrected to the usual mesh by the change that r²SCAN shows between the two. In HSE06, where we tested it, that leaves an error of about 2 meV per atom in an insulator, and up to 20 in a metal. Where both functionals give a crystal no moments and a gap of over 0.15 eV, and r²SCAN shows that the coarser mesh displaces its structure, that is corrected in the same way."}, "caution": "Some of these results are doubtful; see the notes after them.", "values": {"volume_Å3_per_atom": 18.58, "density_g_per_cm3": 4.1, "formation_energy_eV_per_atom": -0.714, "band_gap_eV": 2.64, "least_direct_gap_eV": 2.74, "magnetic_order": "antiferromagnetic", "net_spin_moment_μB_per_formula_unit": 0.0, "largest_atomic_spin_moment_μB": 3.82}, "structure": {"cell": {"a": 5.318, "c": 10.51}, "sites": [["Cu", "4a", 0, 0, 0], ["Fe", "4b", 0, 0, 0.5], ["S", "8d", 0.2567, 0.25, 0.125]], "relaxed_in": "r²SCAN0", "starting_structure": "a measured one from the Crystallography Open Database", "before_relaxation": {"space_group": "I-42d", "cell": {"a": 5.289, "c": 10.422}, "sites": [["Cu", "4a", 0, 0, 0], ["Fe", "4b", 0, 0, 0.5], ["S", "8d", 0.2574, 0.25, 0.125]]}}, "measured": ["Measured at an unlisted temperature: a = 5.289 Å and c = 10.422 Å (Elliot, Acta Crystallographica B, 2010; COD 2104742). The relaxed volume is 1.9% larger. In the measured cell, the relaxed fractional coordinates put every atom within 0.01 Å of its measured place."], "notes_on_the_results": {"notes": ["Relaxed CuFeS₂: space group I-42d, 8 atoms in the primitive cell, 18.58 Å³ per atom, 4.10 g/cm³", "Neighbours: Cu has 4 S at 2.31 Å [CuS₄ tetrahedron]. Fe has 4 S at 2.27 Å [FeS₄ tetrahedron]. S has 2 Fe at 2.27 Å and 2 Cu at 2.31 Å. The shortest Cu–Cu distance is 3.74 Å, Cu–Fe 3.74 Å and Fe–Fe 3.74 Å.", "Formation energy: −0.714 eV per atom, from fcc Cu (space group Fm-3m), ferromagnetic bcc Fe (space group Im-3m) and orthorhombic S₈ (space group Fddd).", "Magnetism: antiferromagnetic, with no net moment. Spins are opposed in all of the Fe–Fe pairs at 3.74 Å and in none at 5.32 Å. The spins form alternating (001) layers, 2.6 Å apart. The moments within atomic spheres, whose radii are about 0.4 of each atom's shortest bond and so grow with it, are Fe ±3.82 μB. r²SCAN searched the magnetic orders from 11 collinear starts, and its best with opposed spins was then relaxed in r²SCAN0, as were parallel spins. In r²SCAN0 it lies 282 meV per Fe below them. In r²SCAN itself, the best order with opposed spins lies 392 meV per Fe below parallel spins.", "r²SCAN had relaxed the crystal to 18.00 Å³ per atom.", "In our tests HSE06 gave gaps of over 1 eV to several magnetic chalcogenides of V to Ni that may really be metals. So this one's gap may be false too, and its energy and structure are less sure than usual.", "Band gap (r²SCAN0): 2.64 eV, indirect, from the zone-boundary point k = (0.5, 0.5, 0) to a point near k = (0.4, 0, 0.67). The least direct gap is 2.74 eV, at the zone-boundary point k = (0.5, 0.5, 0). On this structure r²SCAN's gap is 0.50 eV, from the zone-boundary point k = (0.5, 0.5, 0) to the zone-boundary point k = (0, 0, 1), and its least direct gap is 0.73 eV. Here k is in the reciprocal axes of the conventional cell."], "on_the_method": {"caveats": ["In our tests HSE06 gave gaps of over 1 eV to several magnetic chalcogenides of V to Ni that may really be metals. So this one's gap may be false too, and its energy and structure are less sure than usual."]}}, "run_times": {"this_calculation": ["r²SCAN single point, 18 runs (8 atoms): from 5 s (245 k-points, light settings) to 58 s (600 k-points, spin-polarised) on 4 vCPUs (AMD EPYC), summing to 6.5 min.", "r²SCAN single point, 4 runs (16 atoms, 128 k-points, spin-polarised, light settings): 22 to 98 s each on 16 vCPUs, summing to 4.0 min.", "r²SCAN relaxation, 4 runs (spin-polarised): from 33 s (8 atoms, 147 k-points, 5 steps) to 1.8 min (16 atoms, 60 k-points, 6 steps) on 16 vCPUs (AMD EPYC), summing to 4.4 min.", "r²SCAN0 single point, 5 runs (8 atoms, 75 k-points, spin-polarised): 70 s to 7.1 min each on 16 vCPUs, summing to 14 min.", "PBEsol+U single point, 3 runs (8 atoms, 16 k-points, spin-polarised): 3 to 7 s each on 4 vCPUs, summing to 14 s.", "PBEsol+U search for the lowest filling of the orbitals (8 atoms, 16 k-points, spin-polarised, light settings): 17 s on 4 vCPUs (AMD EPYC).", "r²SCAN0 relaxation, 2 runs (8 atoms, 75 k-points, spin-polarised, 5 steps): 6.4 to 17 min each on 16 vCPUs.", "r²SCAN single point with band energies (8 atoms, 245 k-points, bands at 127 k-points, spin-polarised): 17 s on 16 vCPUs (AMD EPYC).", "r²SCAN single point with band energies (8 atoms, 245 k-points, bands at 8 k-points, spin-polarised): 30 s on 4 vCPUs (AMD EPYC).", "r²SCAN0 single point with band energies (8 atoms, 75 k-points, bands at 6 k-points, spin-polarised): 3.3 min on 16 vCPUs (Intel Xeon).", "Together these used 14 vCPU-hours."]}}